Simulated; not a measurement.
{"formula": "Pb3TiO6", "space_group": "Cmc2_1", "property": "refractive index and optical absorption", "method": {"name": "r²SCAN by independent particles, moved to HSE06's gap, without excitons, local fields, phonons or spin–orbit coupling", "program": "dft", "known_error": "In our tests on 54 crystals with direct gaps over 1.2 eV, it missed the refractive index measured below the gap by 3% on average, while Abbe numbers were about a quarter too high, and absorption near the edge was often only half the measured."}, "notes": ["Local fields would lower the index and the absorption most for light polarised perpendicular to its chains. If p, d or f levels of Pb form a band edge, spin–orbit coupling mixes them, which can brighten a weak or forbidden transition, though not one that parity forbids, and can shrink the spread between polarisations.", "The onsets share the error of HSE06's gap. In our tests on 150 semiconductors to which it gave 1 to 4 eV, HSE06 missed the measured gap by 0.3 eV on average, and was up to about 1 eV too narrow in ionic ones.", "Coordinates of k are in the reciprocal axes of the conventional cell.", "The remaining notes are on the crystal's structure and ground state.", "The gap in r²SCAN is typically 20 to 30% too narrow, by our tests."], "structure": {"cell": {"a": 9.422, "b": 12.106, "c": 5.428}, "sites": [["Pb", "4a", 0, 0.092, 0], ["Pb", "8b", 0.1904, 0.3976, 0.0466], ["Ti", "4a", 0, 0.2729, 0.5668], ["O", "4a", 0, 0.234, 0.2396], ["O", "4a", 0, 0.4166, 0.5878], ["O", "8b", 0.1464, 0.0172, 0.2752], ["O", "8b", 0.1466, 0.2148, 0.7567]], "relaxed_in": "r²SCAN", "starting_structure": "a calculated one from the Alexandria database"}, "values": {"refractive_index_at_long_wavelengths": 2.36, "electronic_permittivity": 5.59, "refractive_index_at_589_nm": 2.72, "refractive_index_at_589_nm_by_polarisation": {"along a": 3.03, "along b": 2.59, "along c": 2.53}, "birefringence_at_long_wavelengths": 0.026, "birefringence_at_589_nm": 0.496, "abbe_number": null, "onset_of_direct_absorption_at_1_per_μm_eV": 2.15, "onset_above_band_gap_eV": 0.18, "onset_of_direct_absorption_at_10_per_μm_eV": 2.66, "direct_absorption_at_589_nm_per_μm": 0, "efficiency_of_an_ideal_solar_cell_0.5_μm_thick_by_direct_absorption_percent": 17.5}, "ground_state": {"method": "r²SCAN", "program": "dft", "energy_above_hull_meV_per_atom": 105, "magnetic_order": "none"}, "notes_on_the_results": {"notes": ["Every transition is moved up by 0.61 eV, which makes the least direct gap 2.15 eV, as in HSE06. The band gap in HSE06 is 1.97 eV, and without phonons nothing is absorbed between the two.", "The transition across r²SCAN's least direct gap, at a point near k = (0, 0.56, 0), is weak: its Kane energy 2|p|²/m is 0.46 eV, as a mean over polarisations (1.4 along a, 0.00 along b and 0.00 along c). No transition at that point up to 3.0 eV higher has a mean Kane energy of 1 eV.", "Some polarisation reaches 1 per μm at 2.15 eV, and at 2.41 eV all of them do, a spread of 0.26 eV. By axis, it is first reached at 2.15 eV along a, 2.33 eV along b and 2.41 eV along c.", "Up to 9 eV, the mean ε₂, smoothed, has peaks of 2.5 at 2.8 eV, 2.7 at 3.1 eV, 8.9 at 6.4 eV and 8.9 at 7.1 eV.", "The mean index rises by 0.1156 from 656 to 486 nm, for an Abbe number of 15.0, which doesn't count, since the crystal absorbs at or near those wavelengths.", "Sunlight (AM1.5G) offers 15.3 mA/cm² above the band gap of 1.97 eV, of which a film 500 nm thick on a mirror, with no reflection at its front, absorbs 11.4 by direct transitions. With only the radiative loss of a perfect absorber with that gap, a film's efficiency would be 17.5%."]}, "run_times": {"this_property": ["HSE06 single point with band energies (20 atoms, 54 k-points, bands at 7 k-points): 82 s on 16 vCPUs (AMD EPYC).", "r²SCAN single point with independent-particle optics, 2 runs (20 atoms, 54 k-points): 41 s (1 k-point for the optics, 40 empty bands) and 8.3 min (75 empty bands) on 4 vCPUs (AMD EPYC).", "Together these used 58 vCPU-minutes."]}}